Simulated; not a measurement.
{"formula": "TbFe2B2", "space_group": "I4/mmm", "property": "electric field gradients and quadrupole couplings", "method": {"name": "r²SCAN", "program": "our DFT code", "known_error": "In our tests on 74 crystals, none a known magnet or with a U, 83 quadrupole couplings lay typically 10% from the measured ones, but small ones can be far off, and in four salts with nearly degenerate d orbitals Fe's Mössbauer splittings were mostly 1.6 to 3 times too large."}, "notes": ["The gradients are for atoms at rest. Vzz is the tensor's principal value of largest size. A coupling is the size of eQVzz/h, for the isotope's tabulated quadrupole moment Q (Stone, IAEA, INDC(NDS)-0833, 2021).", "The gradients are those of the magnetic state, whose order, uneven filling of the orbitals or slight distortion can give a site a gradient or an asymmetry that the structure's symmetry forbids. Where it makes a site's atoms differ, the largest is given. An NQR line leaves out the hyperfine field of that order, which would split it.", "In our tests on five metals of lanthanides with 4f in the core, each relaxed in both codes, our DFT code's and VASP's gradients at atoms other than the lanthanide and Pt differed by up to a quarter, and small ones and their asymmetries by more.", "Any hyperfine field from the 4f moments of Tb is left out.", "The remaining notes are on the crystal's structure and ground state.", "Tb is calculated as trivalent, with its 4f electrons held in the core, so their moment and levels are left out. Its PAW file is pslibrary's, regenerated with an added f projector that was set by agreement with VASP.", "r²SCAN puts the magnetic metals Cr, Fe and Co too low in energy beside many of their compounds, so one that has been made can seem unstable, most of all where that element is among its competing phases.", "r²SCAN can give a metal moments that are too large, or that the real one lacks, and can choose the wrong order."], "caution": "Some of these results are doubtful; see the notes after them.", "structure": {"cell": {"a": 3.488, "c": 9.936}, "sites": [["Tb", "2a", 0, 0, 0], ["Fe", "4d", 0, 0.5, 0.25], ["B", "4e", 0, 0, 0.3602]], "relaxed_in": "r²SCAN", "starting_structure": "a calculated one from the Materials Project"}, "values": {"sites": {"Tb": {"Vzz_1e21_V_per_m2": null}, "Fe": {"Vzz_1e21_V_per_m2": 0.07, "asymmetry": 0.0}, "B": {"Vzz_1e21_V_per_m2": 0.96, "asymmetry": 0.0, "Vzz_axis": "along c", "isotope": "11B", "quadrupole_coupling_size_MHz": 0.945, "highest_NQR_line_MHz": 0.472}}}, "ground_state": {"method": "r²SCAN", "program": "our DFT code", "energy_above_hull_meV_per_atom": 51, "magnetic_order_without_4f_moments": "antiferromagnetic", "kind_of_order_is_decided_in_this_method": false}, "notes_on_the_results": {"notes": ["In 10²¹ V/m², Vzz comes out as −16.1 (asymmetry 0.00) at Tb. That isn't given as a value, since the 4f electrons are frozen as a round shell, which leaves out their own gradient.", "By Löwdin's projections, B's p orbital along the axis of Vzz holds 0.82 electrons, and the two across it 0.96 each on average. These counts move charge from anions to cations, so they compare only between sites with like neighbours, and to about 0.03 electron. In our tests an imbalance of under 0.2 electron followed the gradient poorly.", "At Fe, a coarser mesh of k-points may change the gradient by up to a quarter, or by 0.04 × 10²¹ V/m² where it is small.", "The remaining notes are on the crystal's structure and ground state.", "The magnetic order is undecided, since the lowest states are too close to rank with confidence."]}, "run_times": {"this_property": ["Our DFT code, r²SCAN single point with electric field gradients, 2 runs (10 atoms, spin-polarised): 29 s (1,568 k-points) and 46 s (3,240 k-points) on 16 vCPUs (AMD EPYC).", "Our DFT code, r²SCAN single point (10 atoms, 784 k-points, spin-polarised): 23 s on 16 vCPUs (AMD EPYC).", "Together these used 26 vCPU-minutes."]}}